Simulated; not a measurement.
{"material": "amorphous As₃₀Ga₅Te₆₅", "family": "selector and phase-change alloys", "design": {"base": "Te", "second": "As", "second_percent": 30, "third": "Ga", "third_percent": 5, "fourth": null, "fourth_percent": 0}, "nominal_atomic_percent": {"As": 30.0, "Ga": 5.0, "Te": 65.0}, "method": "One cell of this glass, which learned potentials quenched from the melt and DFT then relaxed. One cell's values scatter about the glass's. The melts were cooled under a load, which was chosen to bring six trial glasses near their measured densities. So fast a quench leaves more disorder than a real glass has, and the composition may really crystallise or unmix. VASP then calculated the cells in r²SCAN+rVV10 at one k-point, without spin. A cell counts as relaxed if no force is over 0.15 eV/Å. A learned potential proposes how the ions follow a strain or a field, and directions in which it slides are pinned. That can leave one cell's modulus a fifth too high. The moduli are Voigt's averages, an upper bound. Neighbours are counted within 0.4 Å of the sum of their covalent radii but not across four-membered rings, and their means are over the atoms. The mean bond length averages each kind of bond's median. The formation energy is from the elements' crystals and molecules, whose runs had their own cutoff and k-meshes, with no correction. The electrons' responses are plain r²SCAN's. The spectrum is of independent electrons on a finer mesh, with the empty bands raised by HSE06's shift. Tauc's line is fitted where α is 100,000 to 400,000 per cm. The index is at 1550 nm, from that spectrum alone. The index leaves out the defects' absorption, below the Tauc gap or under 0.25 eV in r²SCAN. A nearly gapless cell's index can be a fifth from the others'.", "check_against_measurements": {"summary": "Against measurements on chalcogenide films and glasses, this method's mean error, and its root-mean-square error in a change, were: density 3% low and 4% (32 cases, and 1 with no value); Young's modulus 14% low and 20% (32 cases); index 7% high and 11% (18 cases); dielectric constant κ 4% high and 24% (8 cases, and 2 with no value); Tauc gap 22% low and 29% (27 cases). Over amorphous materials of all sorts, they were 1% high and 2% for 50 bond lengths, and 1% high and 13% for 53 coordination numbers. Between like materials the Tauc gap did no better than predicting no change. There were too few cases to judge dielectric constant κ. No formation energy or thermal conductivity was compared.", "properties": {"density": {"bar": "met", "least_change_taken_as_resolved": "10%"}, "Young's modulus": {"bar": "missed, with an error in a change of 20%, against a bar of 13% and 44% for predicting no change", "least_change_taken_as_resolved": "22%"}, "refractive index": {"bar": "missed, with an error in a change of 11%, against a bar of 3.5% and 22% for predicting no change", "least_change_taken_as_resolved": "13%"}, "mean bond length": {"bar": "missed, with an error in a change of 2.7% among films, against a bar of 2% and 22% for predicting no change", "least_change_taken_as_resolved": "4%"}, "mean coordination number": {"bar": "missed, with an error in a change of 13% (15% among films), against a bar of 10% and 69% for predicting no change", "least_change_taken_as_resolved": "17%"}}, "failed": {"Tauc gap, between like materials": "an error in a change of 29%, against a bar of 9% and 24% for predicting no change"}}, "atoms_in_the_cell": {"As": 29, "Ga": 5, "Te": 63}, "density_g_per_cm3": 5.485, "youngs_modulus_gpa": 19.702, "mean_coordination": 2.639, "mean_bond_length_angstrom": 2.712, "formation_energy_ev_per_atom": 0.056, "bulk_modulus_gpa": 15.544, "shear_modulus_gpa": 7.644, "failures": [], "structure_from_the_learned_potential": {"cubic_cell_side_angstrom": 14.655, "positions_angstrom": {"As": [[1.19, 14.226, 2.039], [1.368, 5.028, 9.077], [6.531, 12.8, 5.664], [2.323, 3.435, 5.278], [11.506, 3.57, 8.009], [4.733, 0.094, 14.496], [7.102, 12.639, 1.357], [4.547, 12.113, 7.174], [7.421, 10.63, 4.977], [4.345, 6.541, 13.917], [10.834, 10.548, 8.103], [13.2, 13.185, 9.669], [13.695, 0.967, 6.692], [12.522, 8.995, 9.035], [5.481, 3.46, 13.12], [4.402, 3.362, 3.843], [0.996, 7.677, 11.751], [8.545, 9.259, 13.399], [1.802, 3.632, 11.123], [3.288, 3.903, 1.691], [10.218, 5.315, 6.787], [11.535, 1.564, 14.024], [2.93, 0.144, 8.254], [2.117, 14.132, 12.015], [5.819, 9.671, 3.351], [0.946, 12.189, 0.69], [4.361, 9.011, 13.833], [5.853, 12.435, 9.274], [0.056, 13.231, 3.985]], "Ga": [[0.382, 6.099, 3.535], [8.403, 5.375, 3.021], [0.692, 11.439, 7.117], [11.912, 13.502, 1.694], [13.189, 7.218, 0.816]], "Te": [[2.541, 1.418, 13.784], [6.695, 3.333, 6.289], [11.346, 7.883, 2.677], [1.859, 5.75, 13.34], [3.918, 3.099, 7.37], [10.91, 2.829, 11.609], [5.62, 5.984, 5.778], [2.564, 7.364, 9.603], [7.788, 7.282, 4.695], [9.797, 6.146, 0.864], [13.11, 9.762, 4.796], [13.332, 10.761, 10.782], [8.464, 1.883, 1.642], [3.949, 12.575, 13.171], [4.374, 3.399, 10.671], [10.617, 9.239, 5.859], [1.716, 11.315, 4.663], [13.685, 3.714, 6.494], [13.563, 5.671, 9.658], [1.94, 9.75, 12.995], [0.989, 1.513, 9.425], [5.285, 6.444, 10.814], [9.343, 3.719, 4.829], [8.812, 11.12, 2.749], [4.752, 11.907, 2.401], [10.335, 13.888, 14.285], [13.327, 1.139, 12.168], [8.375, 4.968, 8.635], [1.276, 0.437, 5.44], [10.408, 1.198, 7.261], [10.743, 13.025, 10.646], [9.356, 0.762, 10.293], [13.589, 0.866, 1.692], [7.381, 8.046, 0.726], [8.828, 9.24, 9.343], [12.249, 8.045, 13.182], [7.247, 11.551, 13.515], [5.014, 0.242, 9.941], [5.222, 9.609, 7.481], [0.753, 7.993, 1.818], [4.069, 8.761, 5.117], [10.519, 13.486, 3.986], [13.342, 11.272, 1.679], [14.522, 8.874, 7.29], [9.833, 6.824, 10.217], [10.79, 10.228, 14.372], [4.532, 0.753, 3.517], [7.334, 0.342, 3.761], [13.065, 5.043, 12.545], [12.497, 4.653, 0.813], [6.651, 4.008, 1.656], [1.97, 6.036, 5.592], [4.142, 6.397, 1.944], [8.035, 12.864, 7.828], [14.489, 13.175, 13.116], [7.459, 4.914, 12.183], [12.51, 5.721, 4.315], [12.976, 12.643, 7.084], [5.637, 9.14, 11.536], [6.654, 1.128, 12.979], [0.785, 3.767, 2.36], [11.864, 1.253, 4.776], [2.102, 12.283, 9.165]]}}, "structure_relaxed_by_dft": {"cubic_cell_side_angstrom": 14.732, "positions_angstrom": {"As": [[1.095, 14.486, 2.111], [1.472, 5.049, 9.23], [6.179, 12.869, 5.384], [2.006, 3.413, 5.241], [11.413, 3.622, 8.087], [4.783, 0.154, 0.142], [7.074, 12.622, 1.236], [4.065, 12.204, 7.64], [7.455, 10.798, 4.83], [4.311, 6.409, 13.84], [10.76, 10.616, 8.068], [13.126, 13.261, 9.685], [13.768, 1.013, 6.919], [12.463, 9.077, 9.046], [5.633, 3.776, 13.404], [4.223, 3.246, 3.988], [0.975, 7.828, 11.747], [8.764, 9.258, 13.331], [1.889, 3.654, 11.308], [3.273, 3.876, 1.753], [10.104, 5.259, 6.72], [11.837, 1.537, 14.094], [3.481, 0.791, 8.202], [2.363, 14.231, 12.099], [5.943, 9.544, 3.278], [0.983, 12.381, 0.835], [4.524, 8.918, 13.902], [5.861, 12.604, 9.327], [0.097, 13.43, 4.135]], "Ga": [[0.383, 6.258, 3.728], [8.416, 5.308, 2.957], [0.605, 11.383, 7.186], [11.865, 13.624, 1.765], [13.313, 7.255, 0.85]], "Te": [[2.695, 1.457, 13.883], [6.756, 3.334, 6.166], [11.407, 7.844, 2.736], [1.738, 5.823, 13.332], [4.074, 3.285, 7.561], [11.222, 2.838, 11.626], [5.481, 6.084, 5.549], [2.612, 7.446, 9.665], [7.823, 7.239, 4.627], [9.865, 6.215, 0.866], [13.113, 9.813, 4.781], [13.438, 10.817, 10.738], [8.432, 1.795, 0.963], [4.043, 12.738, 13.528], [4.512, 3.518, 10.961], [10.604, 9.275, 5.847], [1.746, 11.47, 4.782], [13.742, 3.72, 6.784], [13.788, 5.825, 9.782], [2.087, 9.732, 13.204], [1.319, 1.433, 9.542], [5.377, 6.601, 10.807], [9.373, 3.592, 4.718], [8.874, 11.245, 2.631], [4.772, 11.625, 2.129], [10.361, 14.082, 14.348], [13.465, 1.014, 12.15], [8.196, 4.805, 8.458], [1.305, 0.485, 5.688], [10.502, 1.223, 7.404], [10.65, 13.099, 10.606], [9.448, 0.849, 10.338], [13.502, 0.959, 1.751], [7.585, 8.046, 0.637], [8.717, 9.068, 9.095], [12.392, 8.041, 13.265], [7.616, 11.613, 13.519], [5.149, 0.275, 10.238], [5.218, 9.793, 7.456], [0.773, 8.07, 1.942], [4.1, 8.849, 5.099], [10.522, 13.642, 4.064], [13.366, 11.442, 1.602], [14.403, 8.833, 7.187], [9.89, 6.729, 9.943], [10.968, 10.274, 14.303], [4.231, 0.642, 3.629], [7.001, 0.063, 3.795], [13.273, 4.958, 12.694], [12.734, 4.664, 0.822], [6.619, 3.895, 1.681], [1.95, 6.056, 5.825], [4.19, 6.344, 1.827], [7.714, 13.189, 7.508], [0.088, 13.193, 13.197], [7.584, 5.074, 12.214], [12.581, 5.757, 4.418], [12.982, 12.627, 7.125], [5.735, 9.239, 11.593], [6.89, 1.198, 13.412], [0.828, 3.788, 2.752], [12.026, 1.241, 4.896], [2.081, 11.756, 9.311]]}}, "run_times": ["melt and quench on a learned NEP in LAMMPS, and an anneal on PET-MAD-S 1.6, 6 runs (97 to 103 atoms): 967 to 1,120 s each on 4 vCPUs (AMD EPYC).", "r²SCAN+rVV10 relaxation in VASP, 6 runs (97 to 103 atoms): 697 to 2,685 s each on 16 vCPUs (AMD EPYC).", "a step, with no result, 4 runs: 74 to 183 s each on 16 vCPUs (AMD EPYC, Intel Xeon).", "r²SCAN+rVV10 elastic constants in VASP, 6 runs (97 to 103 atoms): 1,058 to 2,227 s each on 16 vCPUs (AMD EPYC).", "HSE06 levels in VASP, 4 runs (97 to 103 atoms): 197 to 767 s each on 16 vCPUs (AMD EPYC, Intel Xeon).", "r²SCAN optical spectrum in VASP, 4 runs (97 to 103 atoms): 695 to 945 s each on 16 vCPUs (AMD EPYC)."]}